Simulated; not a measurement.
{"formula": "RbPbTmCl6", "space_group": "P312", "property": "effective masses", "method": {"name": "r²SCAN+rVV10 without spin–orbit coupling or phonons, as the bare bands' conductivity masses, averaged over each edge's carriers at 300 K", "program": "Our DFT code and BoltzTraP2 26.3.1"}, "notes": ["A carrier's mass is the harmonic mean over directions.", "The distance to the next band is the least at one k-point, among the states within 0.1 eV of the edge.", "A density-of-states mass gives the effective density of states at 300 K, and can lie under the conductivity mass where a band isn't parabolic.", "Spin–orbit coupling on its heavy atoms can change the masses markedly.", "Real 4f levels, which are left out, can lie within the gap, and then take the place of a band edge.", "Coordinates of k are in the reciprocal axes of the conventional cell.", "The remaining notes are on the crystal's structure and ground state.", "Tm is calculated as trivalent, with its 4f electrons held in the core, so their moment and levels are left out. Its PAW file is pslibrary's, regenerated with an added f projector that was set by agreement with VASP.", "Tm's empty 4f level may really lie below the conduction band, and narrow the gap.", "The gap in r²SCAN+rVV10 is usually too narrow, unless a real 4f level lies inside it.", "With spin–orbit coupling a gap in r²SCAN+rVV10 is usually too narrow, so it needn't be nearer the real one than the gap without.", "The ground state's values with spin–orbit coupling are our DFT code's without it, plus the changes that VASP finds in r²SCAN, since our DFT code can't add it with our PAW files that hold 4f electrons in the core."], "caution": "Some of these results are doubtful; see the notes after them.", "values": {"electron_mass_mₑ": 2.6, "electron_masses_by_direction_mₑ": {"in the ab plane": 2.4, "along c": 3.0}, "electron_density_of_states_mass_mₑ": 2.3, "effective_density_of_conduction_states_at_300_K_per_cm3": 8.9e+19, "conduction_bottom_at": "A", "distance_to_the_next_conduction_band_eV": 0.41, "hole_mass_mₑ": 8.6, "hole_masses_by_direction_mₑ": {"in the ab plane": 8.0, "along c": 10}, "hole_density_of_states_mass_mₑ": 8.2, "effective_density_of_valence_states_at_300_K_per_cm3": 5.9e+20, "valence_top_at": "near k = (0.33, 0.33, 0.28)", "distance_to_the_next_valence_band_eV": 0.66}, "structure": {"cell": {"a": 7.235, "c": 6.604}, "sites": [["Rb", "1a", 0, 0, 0], ["Pb", "1d", "1/3", "2/3", 0.5], ["Tm", "1f", "2/3", "1/3", 0.5], ["Cl", "6l", 0.3866, 0.0295, 0.7285]], "relaxed_in": "r²SCAN+rVV10", "starting_structure": "a calculated one from the Alexandria database"}, "ground_state": {"method": "r²SCAN+rVV10", "program": "our DFT code", "energy_above_hull_meV_per_atom": 42, "magnetic_order_without_4f_moments": "none"}, "notes_on_the_results": {"notes": ["The remaining notes are on the crystal's structure and ground state.", "The ground state's band edges weren't searched for again with spin–orbit coupling, so its gap with that may be too wide."], "on_the_method": {"known_error": "We have no test on bands as narrow as its holes', whose masses depend strongly on the functional, and whose real carriers often hop as small polarons."}}, "run_times": {"this_property": ["Our DFT code, r²SCAN+rVV10 single point with band energies, 2 runs (9 atoms, 4×4×4 k-mesh): 11 s (bands at 1 k-point) and 21 s (bands at 37 k-points) on 4 vCPUs (Intel Xeon).", "Our DFT code, r²SCAN+rVV10 single point with band energies, 3 runs (9 atoms, 4×4×4 k-mesh): from 18 s (bands at 116 k-points) to 20 s (bands at 320 k-points) on 16 vCPUs (Intel Xeon), summing to 57 s.", "BoltzTraP2, band interpolation and Boltzmann transport (9 atoms, 3 bands, 113 irreducible k-points): 3 s on 4 vCPUs (Intel Xeon).", "Together these used 18 vCPU-minutes."]}}